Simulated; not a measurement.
{"formula": "TlCuSbBr6", "space_group": "C2", "property": "Mössbauer parameters", "of": {"nucleus": "121Sb"}, "method": {"name": "r²SCAN+rVV10", "program": "dft", "known_error": "In our tests its isomer shifts missed 16 measured ones by 0.5 mm/s on average, and its quadrupole couplings missed 83 measured ones of various elements, three of them Sb's, by 10% in the median."}, "notes": ["The parameters are for atoms at rest. Velocities are for the γ ray of 37.13 keV. They are calculated without the U, on the structure and in the magnetic order that r²SCAN+U+rVV10 gave. The coupling is eQVzz, for the ground level's tabulated quadrupole moment Q of −543 mb (Stone, IAEA, INDC(NDS)-0833, 2021).", "The hyperfine field rests on the calculated magnetic order, leaves out its orbital and dipolar parts, and isn't given as a value. At Sb in Pd₂MnSb it was 15% too large (Phys. Rev. C 13, OSTI 7362589).", "The isomer shift is against InSb, from the density at the nucleus by a straight line that is fitted to the measured shifts of 16 sites. In our tests that line put InSb itself at +0.47 mm/s, and not at zero. How well it ranks similar crystals hasn't been tested.", "Spin–orbit coupling is left out, which can move the gradients at and beside Tl and Sb. In our tests it moved some heavy elements' by next to nothing, and Bi's in Bi₂Se₃ by over half.", "The gradients are those of the magnetic state, whose order, uneven filling of the orbitals or slight distortion can give a site a gradient or an asymmetry that the structure's symmetry forbids.", "The remaining notes are on the crystal's structure and ground state.", "In our tests on five chlorides and bromides, the gap in r²SCAN with a U was up to 1.5 eV too narrow.", "r²SCAN+U+rVV10 can choose the wrong magnetic order, or give one to a crystal that really has none.", "Where Cu is beyond divalent, the gap and the moments can be false: r²SCAN with a U gave both to LaCuO₃, whose films are paramagnetic metals (Wang et al., arXiv:2504.07369, 2025)."], "caution": "The crystal's structure or ground state is in some doubt; see the notes after the results.", "values": {"sites": {"Sb": {"isomer_shift_mm_per_s": -9.45, "quadrupole_coupling_mm_per_s": -2.5, "Vzz_1e21_V_per_m2": 5.71, "asymmetry": 0.03, "Vzz_axis": "towards a neighbouring Br", "contact_hyperfine_field_T": null}}}, "structure": {"cell": {"a": 7.25, "b": 11.826, "c": 6.898, "beta": 95.3}, "sites": [["Tl", "2a", 0, 0, 0], ["Cu", "2b", 0, 0.6801, 0.5], ["Sb", "2b", 0, 0.3371, 0.5], ["Br", "4c", 0.1242, 0.5367, 0.7309], ["Br", "4c", 0.1814, 0.1948, 0.7535], ["Br", "4c", 0.175, 0.8264, 0.6967]], "relaxed_in": "r²SCAN+U+rVV10 (U = 3 eV on Cu)", "starting_structure": "a calculated one from the Alexandria database"}, "ground_state": {"method": "r²SCAN+U+rVV10", "program": "dft", "energy_above_hull_meV_per_atom": 60, "magnetic_order": "antiferromagnetic"}, "notes_on_the_results": {"notes": ["At Sb the calculation gives a contact hyperfine field of size 4.8 T.", "By Löwdin's projections, Sb's valence shell holds 1.96 s and 2.13 p electrons, of which the p orbital along the axis of Vzz holds 0.69 electrons, and the two across it 0.72 each on average. These counts move charge from anions to cations, so they compare only between sites with like neighbours, and to about 0.03 electron. In our tests an imbalance of under 0.2 electron followed the gradient poorly. In a few test crystals an s electron was worth about −19 mm/s of shift, and a p electron +1.", "The remaining notes are on the crystal's structure and ground state.", "The electrons with a U may settle in several states, and this is the lowest that a search found in this cell."]}, "run_times": {"this_property": ["r²SCAN+rVV10 single point, 3 runs (18 atoms, spin-polarised): from 60 s (16 k-points) to 1.8 min (75 k-points) on 16 vCPUs (Intel Xeon), summing to 4.3 min.", "r²SCAN+rVV10 single point with electric field gradients (18 atoms, 75 k-points, spin-polarised): 94 s on 16 vCPUs (Intel Xeon).", "Together these used 94 vCPU-minutes."]}}